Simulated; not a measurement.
{"formula": "ZrNi15Zn4", "space_group": "P4/mmm", "property": "magnetic ground state among collinear orders", "method": {"name": "r²SCAN", "program": "dft", "known_error": "On metals of V to Ni other than oxides and halides in our tests, it told rightly whether a magnet has a net moment or is an antiferromagnet in 82 of 96, made strong magnets' net moments 14% too large on average, and gave moments to 13 of 22 that have no magnetic order. Its competing phases and elements may have used any of our builds. Put on one zero, their energies agreed within 0.13 meV per atom in nine of ten, but about one magnetic run in fifty ended in another state."}, "notes": ["The moments are spins alone, and a site's is that within a sphere whose radius is about 0.4 of its atom's shortest bond.", "A label such as Ni1 counts that element's sites, in the structure's order.", "Moments that are too large can reverse the polarisation's sign, as they do in iron.", "In our tests r²SCAN made most magnetic metals' net moments too large, a few by over half. A weak moment can be several times too large, and even a large one may not be real."], "caution": "Some of these results are doubtful; see the notes after them.", "values": {"magnetic_order": "ferromagnetic", "kind_of_order_is_decided_in_this_method": false, "net_moment_μB_per_formula_unit": 5.8, "magnetisation_T": 0.3, "site_moments_μB": {"Zr": -0.06, "Ni1": 0.04, "Ni2": 0.52, "Ni3": 0.58, "Ni4": 0.54, "Ni5": 0.3, "Ni6": 0.53}, "spin_polarisation_at_fermi_level_percent": -64, "list_of_orders": [{"order": "parallel spins", "energy_meV_per_magnetic_atom": 0}, {"order": "spins opposed in none of the Ni4–Ni6 pairs at 2.49 Å, none of the Ni4–Ni4 pairs at 3.43 Å, none of the Ni3–Ni4 pairs at 3.45 Å and all of the Ni5–Ni5 pairs at 3.84 Å", "energy_meV_per_magnetic_atom": 0.9}, {"order": "spins opposed in none of the Ni4–Ni6 pairs at 2.49 Å, all of the Ni4–Ni4 pairs at 3.43 Å, none of the Ni3–Ni4 pairs at 3.45 Å and all of the Ni5–Ni5 pairs at 3.84 Å (0.3 to 0.6 μB on only 6/7 of the Ni)", "energy_meV_per_magnetic_atom": 10.1}]}, "structure": {"cell": {"a": 3.598, "c": 17.586}, "sites": [["Zr", "1a", 0, 0, 0], ["Ni", "1c", 0.5, 0.5, 0], ["Ni", "2e", 0, 0.5, 0.5], ["Ni", "2h", 0.5, 0.5, 0.2063], ["Ni", "2h", 0.5, 0.5, 0.4025], ["Ni", "4i", 0, 0.5, 0.1091], ["Ni", "4i", 0, 0.5, 0.3044], ["Zn", "2g", 0, 0, 0.2073], ["Zn", "2g", 0, 0, 0.4022]], "relaxed_in": "r²SCAN", "starting_structure": "a calculated one from the Alexandria database"}, "ground_state": {"method": "r²SCAN", "program": "dft", "energy_above_hull_meV_per_atom": 32}, "notes_on_the_results": {"notes": ["By their coarse meshes of k-points, the list's energies can be several meV off.", "The polarisation is averaged over about 0.1 eV, and is negative since it favours the minority spin.", "The magnetic order is undecided, since the lowest states are too close to rank with confidence. One of them has opposed spins and no net moment, and the values are for another.", "This is the lowest state found from 72 collinear starts. The list's distances and energies, per magnetic atom, are from rougher runs with fewer k-points, on the structure relaxed from parallel spins. With the full k-points, and relaxed only where that promised a gain, the best other state lies 0.8 meV per magnetic atom higher. The list leaves out further states, from +11.0 up. The atoms that count as magnetic here are 93% of the Ni."]}}